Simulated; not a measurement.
{"formula": "K2AgIn3Se6", "space_group": "C2/c", "property": "the gap and the moments in a hybrid functional", "method": {"name": "a hybrid functional, starting from the crystal as relaxed in r²SCAN+rVV10", "program": "dft", "settings": {"hybrid": "r2SCANh"}, "run_in": "r²SCANh", "as_run": ["The DFT code calculated the crystal as relaxed in r²SCAN+rVV10, with no atom moved, in r²SCANh, which has 10% exact exchange at every range, with the rest of exchange and correlation from r²SCAN."], "in_general": "Bands and any moments are made self-consistent in the hybrid from the ground state's magnetic order, with atoms held and without spin–orbit coupling. The less a crystal screens, the more exact exchange it needs. In our tests against 125 nonmagnetic solids' measured gaps, HSE06 was mostly nearer where PBE0 gave under 5 eV, which averaged 0.5 too wide. PBE0 was nearer above. Beyond 6.5 eV both fell short. The DFT code gives the levels and the moments, and our own scripts find the band edges among them."}, "notes": ["The DFT code calculated the crystal as relaxed in r²SCAN+rVV10, with no atom moved, in r²SCANh, which has 10% exact exchange at every range, with the rest of exchange and correlation from r²SCAN."], "values": {"band_gap_by_r²SCANh_in_eV": 2.17}, "structure": {"cell": {"a": 11.674, "b": 11.668, "c": 21.268, "beta": 98.1}, "sites": [["K", "8f", 0.07, 0.1775, 0.0837], ["K", "8f", 0.1545, 0.4504, 0.4163], ["Ag", "4e", 0, 0.0628, 0.25], ["Ag", "4e", 0, 0.5667, 0.25], ["In", "8f", 0.0355, 0.1845, 0.8901], ["In", "8f", 0.2132, 0.4364, 0.6107], ["In", "8f", 0.247, 0.186, 0.75], ["Se", "8f", 0.046, 0.3345, 0.5375], ["Se", "8f", 0.0995, 0.4258, 0.1743], ["Se", "8f", 0.118, 0.0531, 0.6736], ["Se", "8f", 0.1396, 0.2018, 0.3262], ["Se", "8f", 0.1565, 0.0363, 0.9628], ["Se", "8f", 0.1563, 0.317, 0.8267]], "relaxed_in": "r²SCAN+rVV10", "starting_structure": "a calculated one from the Materials Project"}, "notes_on_the_results": {"notes": ["Band gap (r²SCANh): 2.17 eV, direct, at Γ. r²SCAN+rVV10's own gap is 1.58 eV, and direct."]}, "run_times": {"this_calculation": ["r²SCANh single point (48 atoms, 4 k-points): 27 s on 32 vCPUs (AMD EPYC)."]}}